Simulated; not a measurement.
{"formula": "PrBi2O4I", "space_group": "P4/mmm", "property": "band gap under pressure", "method": {"name": "r²SCAN, from cells of slightly less and more volume with the shape and atoms relaxed, at 0 K", "program": "our DFT code", "known_error": "In our tests of r²SCAN on nine mostly stiff crystals without moments, the gap's dE/d ln V was on average 1.0 eV from the measured one and its dE/dP 7 meV per GPa, though a soft crystal's error per GPa can be many times that; none of those tests used our PAW files with 4f in the core."}, "notes": ["With 4f held in the core, the band edges are those of the other electrons, and the real crystal may have a 4f level between them.", "The slopes leave out spin–orbit coupling, which can change them.", "The remaining notes are on the crystal's structure and ground state.", "Pr is calculated as trivalent, with its 4f electrons held in the core, so their moment and levels are left out. Its PAW file is pslibrary's, regenerated with an added f projector that was set by agreement with VASP.", "Pr's filled 4f level can really lie above the anions' bands, and narrow the gap greatly.", "The gap in r²SCAN is typically 20 to 30% too narrow, by our tests.", "With spin–orbit coupling a gap in r²SCAN is usually too narrow, so it needn't be nearer the real one than the gap without."], "caution": "Some of these results are doubtful; see the notes after them.", "values": {"gap_slope_with_pressure_meV_per_GPa": 93.1, "gap_slope_with_log_volume_eV": -5.73, "least_direct_gap_slope_with_log_volume_eV": null, "hydrostatic_bulk_modulus_GPa": 61.6}, "structure": {"cell": {"a": 3.993, "c": 9.766}, "sites": [["Pr", "1a", 0, 0, 0], ["Bi", "2h", 0.5, 0.5, 0.2598], ["O", "4i", 0, 0.5, 0.1519], ["I", "1b", 0, 0, 0.5]], "relaxed_in": "r²SCAN", "starting_structure": "a measured one from the Crystallography Open Database"}, "ground_state": {"method": "r²SCAN", "program": "Our DFT code, and our DFT code for spin–orbit coupling", "energy_above_hull_meV_per_atom": 0, "band_gap_eV": 1.61, "band_gap_with_spin_orbit_eV": 1.21, "magnetic_order_without_4f_moments": "none"}, "notes_on_the_results": {"notes": ["With 2% less and more volume (steps of 0.02 in ln V), and the shape and atoms relaxed, the pressure changes by +1.30 and −1.17 GPa, which is a bulk modulus of 61.6 GPa. Each 1% of volume changes a by 0.18% and c by 0.64%.", "The r²SCAN gap changes by +109 meV when squeezed and by −120 meV when stretched, so dE/d ln V is −5.73 eV and dE/dP is 93.1 meV per GPa.", "The least direct gap changes by +119 meV when squeezed and by −132 meV when stretched. Those make no single slope. The squeezed side alone gives a dE/d ln V of −5.95 eV and the stretched side −6.59, and neither counts as a result.", "The remaining notes are on the crystal's structure and ground state.", "The earlier builds can't add it with PAW files that hold 4f electrons in the core. The two runs' gaps are 1.22 eV with the coupling and 1.62 eV without it, and the gap that is given adds that change to the ground state's own."]}, "run_times": {"this_property": ["Our DFT code, r²SCAN relaxation in a fixed cell, 5 runs (8 atoms, 256 k-points): from 11 s (1 step) to 24 s (4 steps) on 4 vCPUs (AMD EPYC), summing to 89 s.", "Our DFT code, r²SCAN single point with band energies, 3 runs (8 atoms, 64 k-points): from 7 s (bands at 24 k-points) to 8 s (bands at 30 k-points) on 4 vCPUs (AMD EPYC), summing to 23 s.", "Together these used 7.5 vCPU-minutes."]}}